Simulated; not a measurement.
{"formula": "Ag2FeSnSe4", "space_group": "Pmn2_1", "property": "orbital make-up of the electronic states", "method": {"name": "r²SCAN+rVV10, with Löwdin's projections of the states", "program": "our DFT code", "known_error": "In our tests on 61 crystals, our DFT code and VASP agreed within 0.05 eV on a centre and 1 point on a share nine times in ten, but another choice of orbitals often changes a share by 10 to 60% of itself, and typically moves a centre by 0.1 eV, or by 0.3 for an early metal's d and 0.7 for a metal's p."}, "notes": ["Our DFT code projects the states on free atoms' orbitals, made orthogonal by Löwdin's method, and our own script averages over energy, so counts and shares are approximate.", "A shell's centre is the mean energy of the middle 80% of its filled states, over all its element's atoms, and its marks are the means around their 10% and 90% points. Its count includes its share of the bonds, so a formally empty shell has one too.", "Energies are from the valence-band top, and states are counted down to −12 eV, or −17 for Sn 5s, Sn 5p and Se 4p. A shell may have gaps between its marks, so its centre is a mean and needn't be a level. Weight in a distant band can pull a mark far out, and the centre too.", "The shares of the highest filled and the lowest empty state are means over any states that are degenerate with them. Those within 0.3 eV can differ, since a flatter band nearby can outweigh that state.", "The rest of the states lies in shells that aren't named, such as most elements' outer s, or in no orbital, as between the atoms. At the lowest empty state it is so large that the named shells are a poor description. Most metals' empty p shells aren't projected on, so their neighbours' counts and shares take in part of that weight.", "These states are calculated without spin–orbit coupling, which would split Se 4p and Sn 5p.", "The remaining notes are on the crystal's structure and ground state.", "r²SCAN+rVV10 can choose the wrong magnetic order, or give one to a crystal that really has none."], "caution": "The crystal's structure or ground state is in some doubt; see the notes after the results.", "values": {"filled_shells": {"Ag 4d": {"electrons_per_atom": 9.8, "centre_eV": -3.77, "lower_mark_eV": -4.8, "upper_mark_eV": -1.9}, "Fe 3d": {"electrons_per_atom": 6.4, "centre_eV": -3.24, "lower_mark_eV": -4.9, "upper_mark_eV": -0.6}, "Sn 5s": {"electrons_per_atom": 1.3, "centre_eV": -8.44, "lower_mark_eV": -14.1, "upper_mark_eV": -4.4}, "Sn 5p": {"electrons_per_atom": 2.0, "centre_eV": null, "lower_mark_eV": null, "upper_mark_eV": -2.0}, "Se 4p": {"electrons_per_atom": 4.7, "centre_eV": -3.38, "lower_mark_eV": -5.5, "upper_mark_eV": -1.1}}, "shares_within_0.3_eV_of_the_valence_band_top_percent": {"Fe 3d": 70, "Se 4p": 16, "Ag 4d": 4, "Sn 5p": 3, "Sn 5s": 3, "the rest": 4}, "shares_within_0.3_eV_of_the_conduction_band_bottom_percent": {"Fe 3d": 30, "Se 4p": 28, "Sn 5s": 13, "Ag 4d": 2, "Sn 5p": 1, "the rest": 26}, "shares_of_the_highest_filled_state_percent": {"Fe 3d": 81, "Se 4p": 9, "Sn 5p": 4, "Ag 4d": 2, "the rest": 4}, "shares_of_the_lowest_empty_state_percent": {"Se 4p": 23, "Fe 3d": 16, "Sn 5s": 15, "Sn 5p": 1, "Ag 4d": 1, "the rest": 44}}, "structure": {"cell": {"a": 8.157, "b": 7.322, "c": 6.925}, "sites": [["Ag", "4b", 0.2475, 0.1789, 0], ["Fe", "2a", 0, 0.3353, 0.4763], ["Sn", "2a", 0, 0.6601, 0.9833], ["Se", "2a", 0, 0.3426, 0.8276], ["Se", "2a", 0, 0.6421, 0.3548], ["Se", "4b", 0.2411, 0.1638, 0.3758]], "relaxed_in": "r²SCAN+rVV10", "starting_structure": "a calculated one from the Materials Cloud three-dimensional crystals database, as copied in the data set Massive Atomic Diversity"}, "ground_state": {"method": "r²SCAN+rVV10", "program": "our DFT code", "energy_above_hull_meV_per_atom": 46, "magnetic_order": "antiferromagnetic"}, "notes_on_the_results": {"notes": ["Part of Sn 5p lies far down, among the s bands, which pull its lower mark down to −13.6 eV, and can pull its centre too, which comes out at −5.67 eV, so neither is given as a value.", "The remaining notes are on the crystal's structure and ground state.", "Calculated moments can open a gap as narrow as this crystal's in one that is really a metal, as r²SCAN's do in TaSe₂, though a real gap may also be wider."]}, "run_times": {"this_property": ["Our DFT code, r²SCAN+rVV10 single point with density of states (32 atoms, 60 k-points, 224-point k-mesh for the density of states, spin-polarised): 6.5 min on 16 vCPUs (AMD EPYC)."]}}